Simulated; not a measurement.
{"material": "amorphous SiO₂/largely crystalline HfO₂ with an oxide layer of 75% Sn and 25% Y", "family": "dipole layers between amorphous silica and largely crystalline hafnia", "design": {"dopant": "Sn", "codopant": "Y", "share": 25}, "added_cations_1e14_per_cm2": {"Sn": 5.44, "Y": 1.81}, "method": "Learned potentials made this structure. NEP89 quenched the two films, and PET-MAD relaxed them, and then, with every mass set to 25 u, melted the middle of the stack at 5000 K, held it at 3200 K for 4.5 ps, cooled it to 1400 K in 9 ps and then to 100 K, and relaxed it. r²SCAN at 500 eV (PAW, Γ point, dipole correction) then relaxed it for up to 12 steps, towards 0.12 eV/Å. Atoms tagged 0 stayed where the potentials put them, and those tagged 2 moved as one body. The undoped stacks' and crystalline oxides' values were calculated beforehand in the DFT code, with the same PAW files. A threshold shift is the vacuum step of a blank, which is the same stack with a layer of HfO₂, less this stack's.", "check_against_measurements": "This method missed its check: for six elements, differences between mean shifts were 0.32 V off, where 0.25 was allowed and predicting no change gives 0.44. That supports a large change's direction, and not its size. The other quantities are unchecked. No measured shift was compared for Sn. Measured with Y alone, in other stacks: −0.14 V for 0.1 nm of its oxide, and −0.22 V for 0.7 nm (Zheng et al., IEEE Transactions on Electron Devices, 2022).", "limits": "There is no silicon channel, gate metal or fixed charge, and the layer was put at the interface by hand. The potentials have no explicit long-range electrostatics. PET-MAD's energies favour large dipoles more than r²SCAN's do, so it probably exaggerates differences between layers. The slab's free faces can set its gap. The melt's height is fixed by an assumed volume for each oxide, which the added thickness mostly repeats.", "note": "This is one small glass. Its step scatters from glass to glass by 0.6 to 1.2 V, depending on the layer, so only the mean of many is a prediction. A state's shares are as the DFT code divides it among the atoms, and another division would give other shares.", "zero_of_the_shifts": "The blank only adds HfO₂ to HfO₂, which should shift nothing, yet its vacuum step lies 0.26 ± 0.05 V from that of the stack with no layer, for an unknown cause. So the zero of these shifts is unsure by about that much, and those from the blank were mostly more negative than the measured ones. This layer's mean shift is negative from the blank and positive from the stack with no layer, so the calculation doesn't show which way it moves a threshold.", "threshold_shift_of_all_cells_V": {"mean": -0.056, "standard_error": 0.067, "cells": 123, "mean_from_the_stack_with_no_layer": 0.187}, "r2SCAN": {"vacuum_step_hafnia_less_silica_eV": -2.684, "slab_gap_eV": 2.955, "highest_filled_state_shares": {"O": 0.96, "Si": 0.02, "Hf": 0.01, "Sn": 0.01, "Y": 0.0}, "lowest_empty_state_shares": {"O": 0.59, "Si": 0.0, "Hf": 0.06, "Sn": 0.32, "Y": 0.02}, "threshold_shift_V": 1.733, "largest_force_left_eV_per_angstrom": 0.103, "dopants": {"Sn": {"effective_coordination_number": 4.97, "oxygen_bond_angstrom": 2.023, "share_of_its_oxygens_on_Si": 0.32, "share_of_its_oxygens_on_Hf": 0.64}, "Y": {"effective_coordination_number": 5.2, "oxygen_bond_angstrom": 2.247, "share_of_its_oxygens_on_Si": 0.18, "share_of_its_oxygens_on_Hf": 0.91}}, "Si_O_Si_bridges": 40, "oxygens_on_one_Si": 16, "O_O_bonds": 0}, "structure_from_the_learned_potentials": {"cell_angstrom": [10.5, 10.5, 29.0], "elements": "O O O O Si O O Si O O O Si O O Si O O Si O O O O O O O O O O Si O Si O Si O O Si O Si O O O O Si O Si O O Si O O Si Si Si O O Si O O O O O Si Si O Si Si O Si Si Si O O O O O O O O O O Hf Hf Hf Hf Hf O Hf O O Hf Hf O O O O O O O O Hf O O O Hf Hf O Hf O O Hf Hf O Hf O O Hf O O O O O O Hf O O Hf Hf Hf O O Hf Hf Hf O Hf O O O O O O O O O Sn Sn O O O O O O O Sn O O O Y O Y O Sn Sn O O Sn O", "tags": "01000010101100001000110010110110011101110110101010101000111111100011011021212121222121112212122222112212122111122221211112211211211122221111122111111111111111111111111", "positions_angstrom": [[1.927, 1.31, 7.481], [7.085, 6.213, 12.141], [3.949, 4.829, 5.71], [0.362, 1.265, 5.36], [1.901, 1.433, 5.848], [4.692, 8.739, 5.226], [7.796, 3.886, 19.107], [2.369, 4.428, 5.84], [1.362, 0.664, 11.856], [0.579, 6.617, 7.284], [0.335, 6.507, 11.798], [4.912, 3.96, 15.213], [9.398, 4.539, 7.061], [5.057, 4.369, 7.91], [8.849, 8.543, 5.906], [2.846, 0.21, 5.334], [10.134, 8.43, 14.594], [0.757, 1.27, 8.597], [10.086, 7.746, 5.184], [2.122, 8.178, 5.705], [7.175, 7.759, 14.916], [8.737, 4.554, 11.168], [7.41, 8.107, 5.273], [7.438, 3.297, 8.286], [5.306, 2.582, 9.833], [5.612, 6.641, 6.519], [4.606, 8.068, 9.487], [2.712, 8.938, 11.163], [5.364, 5.053, 6.48], [10.095, 2.432, 12.271], [2.129, 3.597, 13.745], [6.166, 9.104, 7.344], [8.04, 3.655, 6.809], [2.113, 3.176, 12.153], [0.155, 5.299, 9.394], [8.734, 8.058, 9.126], [9.86, 1.13, 7.793], [5.904, 8.779, 15.335], [3.642, 0.816, 10.756], [0.782, 2.365, 9.83], [2.357, 2.89, 5.286], [7.882, 9.241, 9.9], [7.6, 5.602, 10.745], [6.804, 4.389, 5.999], [0.96, 2.206, 11.485], [1.598, 4.3, 7.295], [4.044, 6.701, 11.656], [5.981, 8.136, 6.036], [6.118, 8.672, 11.958], [1.528, 5.65, 5.085], [5.162, 1.062, 10.28], [9.491, 1.085, 6.206], [6.047, 3.744, 9.03], [8.904, 10.156, 5.754], [3.611, 9.394, 7.532], [0.962, 7.053, 5.766], [7.41, 4.01, 16.685], [10.245, 7.948, 9.703], [8.01, 6.671, 9.58], [1.335, 10.437, 9.408], [6.313, 4.871, 10.122], [7.216, 9.702, 11.343], [3.393, 7.619, 10.502], [8.875, 8.168, 7.48], [4.966, 9.235, 8.423], [0.256, 5.11, 7.799], [2.174, 6.828, 9.815], [0.6, 6.658, 10.217], [3.306, 9.262, 5.932], [2.27, 10.423, 10.747], [5.358, 0.155, 8.989], [8.444, 2.309, 5.986], [2.535, 6.697, 23.853], [2.453, 0.33, 20.248], [2.531, 1.448, 23.856], [9.011, 5.828, 13.996], [6.033, 9.138, 23.912], [9.484, 0.4, 20.232], [4.28, 1.488, 21.901], [2.217, 9.576, 16.344], [9.534, 5.326, 22.381], [4.284, 2.741, 23.486], [0.784, 7.99, 23.483], [9.437, 4.209, 17.904], [7.782, 7.99, 23.483], [6.685, 10.184, 15.156], [0.62, 6.604, 19.776], [6.216, 8.216, 19.948], [7.782, 1.49, 21.901], [0.784, 2.74, 23.484], [0.887, 1.806, 19.839], [2.534, 9.138, 23.915], [7.43, 1.218, 17.914], [0.785, 4.212, 22.095], [0.779, 1.489, 21.9], [2.534, 3.889, 23.913], [9.532, 6.694, 23.854], [7.781, 6.74, 21.899], [6.159, 5.638, 20.266], [3.09, 7.885, 15.726], [6.032, 6.697, 23.853], [9.534, 3.886, 23.907], [8.267, 3.141, 14.255], [2.536, 0.076, 22.386], [7.677, 2.125, 15.767], [6.033, 1.448, 23.856], [6.033, 5.326, 22.382], [2.153, 7.356, 14.154], [9.454, 5.552, 20.19], [7.782, 6.998, 19.675], [4.224, 1.66, 19.792], [7.783, 9.463, 22.096], [6.033, 0.077, 22.386], [9.534, 9.134, 23.907], [6.034, 3.888, 23.91], [7.71, 1.989, 19.712], [4.281, 6.738, 21.896], [5.817, 5.377, 14.865], [6.035, 0.541, 20.237], [2.533, 2.892, 19.258], [5.134, 8.554, 16.718], [4.283, 4.211, 22.096], [4.283, 7.988, 23.483], [8.415, 9.834, 12.419], [4.122, 0.579, 18.145], [7.784, 2.741, 23.484], [5.511, 7.056, 12.842], [6.085, 4.558, 18.251], [4.283, 9.461, 22.097], [4.382, 3.994, 16.808], [2.788, 4.836, 18.017], [4.546, 7.05, 19.931], [9.535, 0.076, 22.384], [0.787, 9.462, 22.097], [2.534, 5.326, 22.383], [7.783, 4.213, 22.094], [7.096, 6.299, 17.856], [5.587, 2.996, 19.475], [2.552, 5.878, 20.133], [0.732, 0.523, 18.167], [9.535, 7.984, 20.166], [9.534, 1.444, 23.856], [0.782, 6.737, 21.899], [1.014, 8.4, 18.7], [7.746, 5.846, 15.684], [2.496, 9.829, 18.325], [4.458, 5.781, 18.451], [9.118, 0.572, 15.284], [2.55, 6.323, 16.762], [9.783, 2.772, 19.52], [9.426, 5.838, 16.726], [0.799, 5.022, 18.407], [9.745, 2.681, 16.697], [9.367, 4.09, 12.97], [1.759, 2.404, 14.754], [5.767, 2.596, 15.142], [3.612, 4.159, 14.207], [0.595, 1.123, 15.881], [4.694, 8.303, 14.338], [6.093, 9.788, 18.356], [6.398, 0.618, 11.24], [9.791, 9.482, 18.868], [0.343, 6.753, 13.765], [3.766, 8.555, 19.028], [8.123, 8.817, 18.12], [8.508, 9.464, 14.323], [0.855, 4.695, 13.832]]}, "structure_after_r2SCAN": {"cell_angstrom": [10.5, 10.5, 29.0], "elements": "O O O O Si O O Si O O O Si O O Si O O Si O O O O O O O O O O Si O Si O Si O O Si O Si O O O O Si O Si O O Si O O Si Si Si O O Si O O O O O Si Si O Si Si O Si Si Si O O O O O O O O O O Hf Hf Hf Hf Hf O Hf O O Hf Hf O O O O O O O O Hf O O O Hf Hf O Hf O O Hf Hf O Hf O O Hf O O O O O O Hf O O Hf Hf Hf O O Hf Hf Hf O Hf O O O O O O O O O Sn Sn O O O O O O O Sn O O O Y O Y O Sn Sn O O Sn O", "tags": "01000010101100001000110010110110011101110110101010101000111111100011011021212121222121112212122222112212122111122221211112211211211122221111122111111111111111111111111", "positions_angstrom": [[1.927, 1.31, 7.481], [7.074, 6.246, 12.097], [3.949, 4.829, 5.71], [0.362, 1.265, 5.36], [1.901, 1.433, 5.848], [4.692, 8.739, 5.226], [7.814, 4.533, 18.856], [2.369, 4.428, 5.84], [1.419, 0.843, 11.882], [0.579, 6.617, 7.284], [0.265, 6.543, 11.741], [4.95, 4.445, 15.007], [9.398, 4.539, 7.061], [5.057, 4.369, 7.91], [8.849, 8.543, 5.906], [2.846, 0.21, 5.334], [10.135, 8.814, 14.466], [0.757, 1.27, 8.597], [10.086, 7.746, 5.184], [2.122, 8.178, 5.705], [7.192, 8.201, 14.759], [8.724, 4.622, 11.025], [7.41, 8.107, 5.273], [7.438, 3.297, 8.286], [5.284, 2.615, 9.808], [5.612, 6.641, 6.519], [4.599, 8.105, 9.515], [2.684, 9.011, 11.196], [5.364, 5.053, 6.48], [10.259, 2.7, 12.346], [2.246, 3.976, 13.562], [6.166, 9.104, 7.344], [8.04, 3.655, 6.809], [2.195, 3.429, 12.01], [0.178, 5.329, 9.39], [8.732, 8.124, 9.101], [9.86, 1.13, 7.793], [5.895, 9.221, 15.096], [3.663, 0.858, 10.773], [0.79, 2.414, 9.802], [2.357, 2.89, 5.286], [7.929, 9.362, 9.819], [7.562, 5.669, 10.679], [6.804, 4.389, 5.999], [1.042, 2.381, 11.447], [1.598, 4.3, 7.295], [4.048, 6.801, 11.688], [5.981, 8.136, 6.036], [6.262, 8.761, 11.901], [1.528, 5.65, 5.085], [5.169, 1.1, 10.26], [9.491, 1.085, 6.206], [6.051, 3.762, 9.017], [8.904, 10.156, 5.754], [3.611, 9.394, 7.532], [0.962, 7.053, 5.766], [7.484, 4.576, 16.45], [10.243, 8.006, 9.675], [7.962, 6.771, 9.554], [1.321, 10.475, 9.458], [6.283, 4.921, 10.08], [7.287, 9.831, 11.258], [3.382, 7.698, 10.53], [8.875, 8.168, 7.48], [4.966, 9.235, 8.423], [0.256, 5.11, 7.799], [2.177, 6.898, 9.83], [0.597, 6.714, 10.158], [3.306, 9.262, 5.932], [2.274, 10.508, 10.781], [5.355, 0.157, 8.996], [8.444, 2.309, 5.986], [2.532, 7.429, 23.563], [2.46, 1.01, 19.967], [2.528, 2.18, 23.566], [9.076, 6.202, 13.836], [6.03, 9.869, 23.622], [9.471, 1.07, 19.944], [4.277, 2.219, 21.612], [2.196, 10.219, 16.057], [9.531, 6.058, 22.091], [4.28, 3.472, 23.196], [0.782, 8.721, 23.193], [9.484, 4.794, 17.658], [7.779, 8.722, 23.193], [6.687, 10.614, 14.892], [0.631, 7.281, 19.474], [6.218, 8.879, 19.608], [7.78, 2.222, 21.611], [0.781, 3.471, 23.194], [0.912, 2.48, 19.543], [2.531, 9.87, 23.625], [7.466, 1.829, 17.672], [0.782, 4.943, 21.805], [0.776, 2.22, 21.61], [2.531, 4.62, 23.623], [9.529, 7.426, 23.564], [7.778, 7.471, 21.609], [6.176, 6.316, 19.981], [3.052, 8.504, 15.444], [6.029, 7.428, 23.563], [9.531, 4.617, 23.617], [8.322, 3.582, 14.025], [2.533, 0.808, 22.096], [7.732, 2.646, 15.557], [6.03, 2.179, 23.566], [6.03, 6.058, 22.092], [2.141, 7.85, 13.901], [9.456, 6.248, 19.91], [7.794, 7.671, 19.366], [4.241, 2.31, 19.494], [7.78, 10.194, 21.806], [6.03, 0.808, 22.096], [9.531, 9.866, 23.617], [6.031, 4.62, 23.62], [7.717, 2.643, 19.457], [4.278, 7.469, 21.606], [5.855, 5.855, 14.674], [6.03, 1.196, 19.95], [2.561, 3.548, 18.977], [5.088, 9.143, 16.479], [4.28, 4.942, 21.806], [4.28, 8.72, 23.193], [8.533, 10.056, 12.27], [4.125, 1.222, 17.85], [7.781, 3.472, 23.194], [5.557, 7.183, 12.809], [6.104, 5.187, 17.984], [4.28, 10.192, 21.807], [4.379, 4.577, 16.571], [2.804, 5.469, 17.752], [4.55, 7.713, 19.633], [9.532, 0.808, 22.094], [0.784, 10.194, 21.807], [2.531, 6.057, 22.093], [7.78, 4.944, 21.804], [7.125, 6.906, 17.558], [5.611, 3.644, 19.217], [2.557, 6.564, 19.866], [0.74, 1.169, 17.904], [9.53, 8.672, 19.875], [9.531, 2.176, 23.566], [0.779, 7.469, 21.609], [1.002, 9.066, 18.413], [7.827, 6.368, 15.471], [2.495, 10.48, 18.035], [4.474, 6.402, 18.187], [9.117, 1.017, 15.147], [2.547, 6.981, 16.534], [9.798, 3.441, 19.308], [9.504, 6.443, 16.511], [0.824, 5.634, 18.182], [9.818, 3.25, 16.467], [9.53, 4.468, 12.788], [2.011, 2.824, 14.652], [5.811, 3.088, 15.008], [3.72, 4.622, 13.934], [0.633, 1.63, 15.596], [4.708, 8.655, 14.128], [6.101, 10.447, 18.032], [6.427, 0.72, 11.211], [9.778, 10.158, 18.573], [0.365, 7.132, 13.65], [3.731, 9.216, 18.787], [8.14, 9.448, 17.802], [8.541, 9.892, 14.191], [0.966, 5.042, 13.744]]}, "run_times": ["melt and quench of 2 cells with the learned potential PET-MAD, 64 runs (167 atoms): 2,192 to 5,399 s each on 4 vCPUs (AMD EPYC, Intel Xeon).", "r²SCAN relaxation, 127 runs (167 atoms): 117 to 1,279 s each on 16 vCPUs (AMD EPYC, Intel Xeon).", "HSE06 single point, 4 runs (167 atoms): 496 to 995 s each on 16 vCPUs (AMD EPYC, Intel Xeon)."]}